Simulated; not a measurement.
{"formula": "YNi2Ge3", "space_group": "I4/mmm", "property": "Bader charges", "method": {"name": "r²SCAN, with Bader's analysis of the density", "program": "our DFT code", "known_error": "In our tests on over 100 crystals, our DFT code's and VASP's mean charges of an element differed by 0.01 e in the median, and by about 0.3 e at most, in perchlorates, where our DFT code's match a calculation with all the electrons."}, "notes": ["Sites are numbered by element in the order of the structure's list, and are given only where an element's atoms differ by 0.05 e or more.", "A Bader charge is not an oxidation state: in a salt it's usually smaller, and in an alloy it also counts how the atoms share the space.", "Our own script averages the atoms' charges, and gives any maximum of the density on a bond between two like atoms of a non-metal or metalloid to those atoms.", "Electrons between the atoms, as in an electride, count as an atom's unless the density has a maximum there."], "values": {"mean_charges_e": {"Y": 1.73, "Ni": -0.49, "Ge": -0.25}, "charges_of_unlike_sites_e": {"Ni1": -0.39, "Ni2": -0.6, "Ge1": -0.55, "Ge2": -0.1}, "mean_basin_volumes_Å3": {"Y": 14.8, "Ni": 14.3, "Ge": 18.2}}, "structure": {"cell": {"a": 4.038, "c": 24.057}, "sites": [["Y", "4e", 0, 0, 0.1529], ["Ni", "4d", 0, 0.5, 0.25], ["Ni", "4e", 0, 0, 0.4009], ["Ge", "4e", 0, 0, 0.3031], ["Ge", "8g", 0, 0.5, 0.0516]], "relaxed_in": "r²SCAN", "starting_structure": "a calculated one, made by putting other elements into a structure from the Materials Project or the Crystallography Open Database and relaxing it with the learned potential PET-OMat"}, "ground_state": {"method": "r²SCAN", "program": "our DFT code", "energy_above_hull_meV_per_atom": 12, "magnetic_order": "none"}, "run_times": {"this_property": ["Our DFT code, r²SCAN single point with Bader charges (12 atoms, 576 k-points): 49 s on 4 vCPUs (AMD EPYC)."]}}